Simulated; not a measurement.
{"formula": "ZnFe2O4", "space_group": "Fd-3m", "property": "a magnetic insulator's quasiparticle gap, and each spin's band edges", "method": {"name": "spin-polarised G₀W₀, starting from the crystal as relaxed in r²SCAN+U (U = 2.5 eV on Fe)", "program": "VASP 6.6.1", "settings": {"start": "HSE06"}, "as_run": ["G₀W₀ from HSE06, by VASP, on its structure and magnetic order from r²SCAN+U, with the screening's full dependence on frequency and without spin–orbit coupling or phonons. The d orbitals of Fe are filled as in the ground state, but neither HSE06 nor G₀W₀ has a U.", "The shifts are those of like states in PBEsol+U, at the edges' k-points and others near them in energy. They are found in a fixed potential, so any reordering of the d orbitals is left out."], "by_quantity": ["band gap, least direct gap: G₀W₀ from HSE06", "band gap: G₀W₀ from HSE06 with spin–orbit coupling"], "spin_orbit_shift_from": {"band gap": "PBEsol+U"}, "in_general": "One step of many-body perturbation theory corrects each spin's band edges, in the ground state's magnetic order. Multiplets and phonons are left out, as is spin–orbit coupling unless named. Against 15 magnets' measured, mostly optical gaps, G₀W₀ from r²SCAN missed by 0.35 eV on average. From HSE06 it was near for Mn²⁺, and otherwise 0.8–1.8 eV too wide. In one more, nearly gapless in r²SCAN, both were far too narrow. VASP calculates every self-energy. Our own scripts extrapolate its results in mesh and basis, carry the basis's effect from state to state by a fit, interpolate between k-points, and add spin–orbit shifts from r²SCAN+U, or else PBEsol+U.", "caveats": ["In tests on several magnets, a second GW code with other pseudopotentials gave gaps up to 0.6 eV wider or narrower, which the stated numerical error doesn't cover."]}, "notes": ["G₀W₀ from HSE06, by VASP, on its structure and magnetic order from r²SCAN+U, with the screening's full dependence on frequency and without spin–orbit coupling or phonons. The d orbitals of Fe are filled as in the ground state, but neither HSE06 nor G₀W₀ has a U."], "caution": "Some of these results are doubtful; see the notes after them.", "structure": {"origin_choice": 2, "cell": {"a": 8.449}, "sites": [["Zn", "8a", 0.125, 0.125, 0.125], ["Fe", "16d", 0.5, 0.5, 0.5], ["O", "32e", 0.26, 0.26, 0.26]], "relaxed_in": "r²SCAN+U (U = 2.5 eV on Fe)", "starting_structure": "a measured one from the Crystallography Open Database"}, "values": {"band_gap_by_G₀W₀_from_HSE06_in_eV": 3.71, "least_direct_gap_within_one_spin_by_G₀W₀_from_HSE06_in_eV": 3.73, "splitting_of_the_conduction_edge_between_the_spins_by_G₀W₀_from_HSE06_in_eV": 0, "splitting_of_the_valence_edge_between_the_spins_by_G₀W₀_from_HSE06_in_eV": 0, "edges_in_opposite_spins_by_G₀W₀_from_HSE06": false, "band_gap_of_the_HSE06_run_from_which_G₀W₀_starts_in_eV": 2.82, "margin_from_the_conduction_edge_up_to_the_lowest_empty_d_level_by_G₀W₀_from_HSE06_in_eV": 0, "band_gap_by_G₀W₀_from_HSE06_with_spin–orbit_coupling_in_eV": 3.71, "splitting_of_the_conduction_edge_between_the_spins_by_G₀W₀_from_HSE06_with_spin–orbit_coupling_in_eV": 0, "margin_from_the_conduction_edge_up_to_the_lowest_empty_d_level_by_G₀W₀_from_HSE06_with_spin–orbit_coupling_in_eV": 0}, "notes_on_the_results": {"notes": ["Band gap by G₀W₀: 3.71 eV, indirect. The least direct gap is 3.73 eV. That is in the zone of the magnetic cell, which is twice as large as the crystal's primitive cell and folds its bands. Other k-points, in another valley or along a flat band, lie so near an edge in energy that whether the gap is direct is too close to tell.", "By their charge within the atoms' spheres, the states at the top are 61% O p and 24% Fe d, and those at the bottom 78% Fe d. In these runs HSE06's own gap is 2.82 eV. The electrons' permittivity ε∞, in the RPA on HSE06's orbitals, is 4.2 on the finest mesh. The quasiparticles' weights Z are 0.76 at the top and 0.73 at the bottom.", "Convergence: meshes of 2 and 8 k-points, with the screening and the empty bands cut off at 100 eV, put the two edge states 3.90 eV apart. Extrapolating the mesh changes that by 0.00 eV, and extrapolating the basis by −0.19 eV. These steps are numerical, and only their sum is G₀W₀'s gap. The basis's effect was found by G₀W₀ from r²SCAN+U on a coarse mesh, in the chemical cell with parallel spins, with cutoffs of up to 370 eV, and carried to these states by a fit on their orbitals. The gap's numerical error is about ±0.18 eV, mostly from the basis.", "With spin–orbit coupling and the spins along c, the gap is 3.71 eV. The shifts are those of like states in PBEsol+U, at the edges' k-points and others near them in energy. They are found in a fixed potential, so any reordering of the d orbitals is left out. Self-consistent r²SCAN+U was tried first, but didn't finish, or didn't reach this state or find its like levels."], "on_the_method": {"caveats": ["Its least direct gap is in the zone of its magnetic cell, which is larger than the crystal's primitive cell and folds its bands, so an indirect gap can appear direct.", "The gap's numerical error is about ±0.18 eV, mostly from the basis."], "uncertainty_of_the_calculation": {"band gap": "0.18 eV"}}}, "run_times": {"this_calculation": ["VASP, G₀W₀@HSE06 quasiparticle energies with ground states in r²SCAN+U and HSE06 (28 atoms, 2 k-points, 832 bands, 100 eV screening cutoff, spin-polarised): 38 min on 16 vCPUs (AMD EPYC).", "VASP, G₀W₀@HSE06 quasiparticle energies with ground states in r²SCAN+U and HSE06 (28 atoms, 2×2×2 k-mesh, 832 bands, 100 eV screening cutoff, spin-polarised): 3.2 h on 32 vCPUs (AMD EPYC).", "VASP, G₀W₀@r²SCAN+U quasiparticle energies with their ground state (14 atoms, 4 k-points, 416 bands, 100 eV screening cutoff, spin-polarised): 6.4 min on 16 vCPUs (AMD EPYC).", "VASP, G₀W₀@r²SCAN+U quasiparticle energies with their ground state, 2 runs (14 atoms, 4 k-points, spin-polarised): 17 min (1,504 bands, 260 eV screening cutoff) and 49 min (2,528 bands, 370 eV screening cutoff) on 32 vCPUs (AMD EPYC).", "VASP, r²SCAN+U band energies with and without spin–orbit coupling, including their ground state, with its SCF unconverged (28 atoms, 2 k-points, spin-polarised): 47 min on 16 vCPUs (Intel Xeon).", "VASP, PBEsol+U band energies with and without spin–orbit coupling, including ground states in r²SCAN+U and PBEsol+U (28 atoms, 2 k-points, spin-polarised): 18 min on 16 vCPUs (AMD EPYC).", "Together these used 167 vCPU-hours."]}}